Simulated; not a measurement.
{"formula": "TaNbIn", "space_group": "I4mm", "property": "Bader charges", "method": {"name": "r²SCAN, with Bader's analysis of the density", "program": "our DFT code", "known_error": "In our tests on over 100 crystals, our DFT code's and VASP's mean charges of an element differed by 0.01 e in the median, and by about 0.3 e at most, in perchlorates, where our DFT code's match a calculation with all the electrons."}, "notes": ["A Bader charge is not an oxidation state: in a salt it's usually smaller, and in an alloy it also counts how the atoms share the space.", "Our own script averages the atoms' charges, and gives any maximum of the density on a bond between two like atoms of a non-metal or metalloid to those atoms.", "Electrons between the atoms, as in an electride, count as an atom's unless the density has a maximum there.", "The values leave out spin–orbit coupling."], "values": {"mean_charges_e": {"Ta": 0.17, "Nb": 0.29, "In": -0.46}, "mean_basin_volumes_Å3": {"Ta": 19.1, "Nb": 17.7, "In": 21.0}}, "structure": {"cell": {"a": 3.495, "c": 9.454}, "sites": [["Ta", "2a", 0, 0, 0], ["Nb", "2a", 0, 0, 0.3604], ["In", "2a", 0, 0, 0.6803]], "relaxed_in": "r²SCAN", "starting_structure": "a calculated one from the Alexandria database"}, "ground_state": {"method": "r²SCAN", "program": "our DFT code", "energy_above_hull_meV_per_atom": 85, "magnetic_order": "none"}, "run_times": {"this_property": ["Our DFT code, r²SCAN single point with Bader charges (3 atoms, 4,000 k-points): 16 s on 4 vCPUs (AMD EPYC)."]}}